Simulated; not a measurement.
{"material": "amorphous Hf₈₀Zr₁₃Y₇ oxide", "family": "amorphous high-κ oxides", "design": {"base": "Hf", "second": "Zr", "second_percent": 13, "third": "Y", "third_percent": 7, "fourth": null, "fourth_percent": 0, "nitrogen": 0}, "nominal_atomic_percent": {"Hf": 26.98, "O": 66.27, "Y": 2.36, "Zr": 4.38}, "method": "One cell of this glass, which learned potentials quenched from the melt and DFT then relaxed. One cell's values scatter about the glass's. Springs kept the hot anions from pairing. So fast a quench leaves more disorder than a real glass has, and the composition may really crystallise or unmix. VASP then calculated the cells in r²SCAN+rVV10 at one k-point, without spin. A cell counts as relaxed if no force is over 0.15 eV/Å. A learned potential proposes how the ions follow a strain or a field, and directions in which it slides are pinned. That can leave one cell's modulus a fifth too high. The moduli are Voigt's averages, an upper bound. Neighbours are counted within 1.32 times the cation's usual distance to its three nearest anions, and their means are over the cations. The mean bond length averages each kind of bond's median. The formation energy is from the elements' crystals and molecules, whose runs had their own cutoff and k-meshes, with no correction. The electrons' responses are plain r²SCAN's. The spectrum is of independent electrons on a finer mesh, with the empty bands raised by HSE06's shift. Tauc's line is fitted where α is 30,000 to 200,000 per cm, and no gap is given where it ends well below the cells' lowest transitions. The index is at 633 nm, from ε∞ in a finite field, with that spectrum's dispersion.", "check_against_measurements": {"summary": "Against measurements on dense films and bulk glasses of oxides and oxynitrides, this method's mean error, and its root-mean-square error in a change, were: density 1% low and 5% (45 cases); Young's modulus 18% low and 21% (29 cases); index 1% high and 3% (34 cases); dielectric constant κ 3% low and 37% (76 cases); Tauc gap 13% low and 23% (31 cases, and 1 with no value). Over amorphous materials of all sorts, they were 1% high and 2% for 50 bond lengths, and 1% high and 13% for 53 coordination numbers. No formation energy or thermal conductivity was compared.", "properties": {"density": {"bar": "met", "least_change_taken_as_resolved": "12%"}, "Young's modulus": {"bar": "missed, with an error in a change of 21% (23% among films), against a bar of 11% and 64% for predicting no change", "least_change_taken_as_resolved": "26%"}, "refractive index": {"bar": "missed, with an error in a change of 4.1% among films, against a bar of 3.5% and 19% for predicting no change", "least_change_taken_as_resolved": "7%"}, "dielectric constant κ": {"bar": "missed, with an error in a change of 37% (45% among films), against a bar of 15% and 90% for predicting no change", "least_change_taken_as_resolved": "57%"}, "Tauc gap": {"bar": "missed, with an error in a change of 23%, against a bar of 9% and 39% for predicting no change", "least_change_taken_as_resolved": "26%"}, "mean bond length": {"bar": "missed, with an error in a change of 2.7% among films, against a bar of 2% and 22% for predicting no change", "least_change_taken_as_resolved": "4%"}, "mean coordination number": {"bar": "missed, with an error in a change of 13% (15% among films), against a bar of 10% and 69% for predicting no change", "least_change_taken_as_resolved": "17%"}}}, "atoms_in_the_cell": {"Hf": 27, "O": 67, "Y": 2, "Zr": 5}, "density_g_per_cm3": 8.658, "youngs_modulus_gpa": 150.795, "mean_coordination": 6.382, "mean_bond_length_angstrom": 2.117, "formation_energy_ev_per_atom": -3.73, "static_dielectric_constant": 18.598, "refractive_index": 2.103, "tauc_gap_ev": 5.469, "bulk_modulus_gpa": 137.991, "shear_modulus_gpa": 57.212, "electronic_dielectric_constant": 4.292, "hse06_gap_between_levels_at_gamma_ev": 5.239, "failures": [], "structure_from_the_learned_potential": {"cubic_cell_side_angstrom": 10.805, "positions_angstrom": {"Hf": [[5.991, 1.109, 7.686], [9.162, 10.761, 8.548], [1.853, 4.411, 4.293], [4.12, 9.253, 6.073], [10.068, 3.552, 0.266], [4.666, 4.341, 2.549], [9.385, 1.55, 2.808], [7.991, 3.629, 8.36], [5.046, 4.787, 9.249], [7.495, 9.756, 1.345], [2.475, 9.81, 2.797], [2.226, 4.941, 10.404], [8.158, 1.956, 5.501], [1.033, 1.127, 5.671], [5.419, 0.496, 3.731], [10.224, 9.051, 3.762], [6.911, 7.604, 3.67], [9.347, 5.098, 3.726], [8.926, 7.719, 6.427], [0.179, 4.299, 7.181], [0.378, 6.715, 1.698], [10.473, 6.9, 9.273], [7.455, 5.636, 1.066], [4.261, 7.128, 0.63], [6.038, 6.606, 6.677], [0.977, 9.177, 7.101], [6.886, 2.34, 0.191]], "O": [[5.933, 2.966, 9.256], [9.739, 7.157, 3.183], [3.649, 1.715, 0.003], [3.748, 0.616, 2.331], [3.241, 3.928, 8.94], [1.035, 10.441, 4.124], [10.695, 8.35, 5.633], [3.57, 6.442, 9.514], [3.899, 9.664, 4.147], [10.691, 4.566, 5.18], [7.414, 5.679, 3.13], [3.212, 8.986, 0.948], [2.234, 2.507, 4.795], [2.724, 10.453, 9.523], [2.061, 4.992, 6.288], [4.572, 5.259, 7.141], [4.158, 4.74, 0.455], [9.988, 3.743, 9.01], [9.832, 6.173, 7.414], [1.223, 5.595, 8.603], [8.081, 9.701, 10.115], [8.338, 8.744, 4.673], [1.333, 3.049, 10.622], [7.922, 0.439, 6.884], [7.608, 7.75, 1.548], [6.854, 5.293, 8.134], [4.638, 7.863, 7.528], [0.163, 2.483, 2.019], [10.747, 0.231, 9.734], [10.007, 1.269, 4.776], [0.609, 5.182, 2.947], [1.365, 8.154, 8.774], [1.095, 8.324, 2.717], [5.619, 8.763, 0.113], [7.403, 1.01, 3.819], [8.025, 4.09, 10.433], [8.581, 6.726, 10.097], [6.221, 0.581, 0.97], [4.156, 1.864, 7.387], [7.911, 1.609, 9.102], [6.362, 3.802, 1.48], [2.763, 3.654, 2.39], [5.426, 10.672, 9.067], [2.447, 7.965, 6.227], [0.215, 5.471, 0.002], [5.391, 0.111, 5.822], [5.087, 2.577, 3.809], [9.308, 4.94, 1.642], [6.26, 9.506, 2.93], [8.653, 3.216, 3.786], [7.744, 6.331, 5.487], [9.132, 3.287, 6.725], [9.235, 10.273, 2.353], [6.016, 6.302, 10.42], [10.757, 8.104, 0.18], [1.083, 2.486, 7.228], [7.238, 8.025, 7.586], [6.586, 2.828, 6.553], [2.334, 6.457, 1.079], [10.676, 0.071, 7.078], [9.719, 8.72, 8.146], [3.843, 4.957, 4.317], [1.37, 0.081, 1.364], [8.726, 1.978, 0.918], [5.192, 6.422, 2.253], [2.431, 10.545, 6.55], [5.465, 7.751, 5.078]], "Y": [[2.517, 1.82, 8.798], [4.373, 3.311, 5.803]], "Zr": [[7.109, 7.963, 9.615], [1.153, 9.702, 10.529], [4.39, 10.555, 10.792], [2.853, 6.458, 7.523], [2.227, 1.986, 1.443]]}}, "structure_relaxed_by_dft": {"cubic_cell_side_angstrom": 10.776, "positions_angstrom": {"Hf": [[5.991, 1.117, 7.679], [9.141, 10.729, 8.523], [1.851, 4.42, 4.274], [4.135, 9.224, 6.054], [10.048, 3.541, 0.271], [4.678, 4.351, 2.566], [9.359, 1.538, 2.795], [7.978, 3.628, 8.331], [5.034, 4.772, 9.235], [7.465, 9.723, 1.324], [2.469, 9.783, 2.794], [2.215, 4.924, 10.397], [8.132, 1.951, 5.476], [1.036, 1.118, 5.653], [5.399, 0.489, 3.728], [10.188, 9.046, 3.765], [6.899, 7.578, 3.643], [9.308, 5.093, 3.73], [8.917, 7.699, 6.401], [0.183, 4.288, 7.158], [0.348, 6.708, 1.695], [10.437, 6.868, 9.246], [7.446, 5.623, 1.047], [4.238, 7.112, 0.64], [6.032, 6.57, 6.639], [0.995, 9.157, 7.088], [6.865, 2.334, 0.19]], "O": [[5.912, 2.946, 9.229], [9.677, 7.141, 3.193], [3.639, 1.675, 0.016], [3.685, 0.671, 2.425], [3.232, 3.918, 8.929], [1.038, 10.418, 4.107], [10.69, 8.336, 5.616], [3.563, 6.427, 9.501], [3.903, 9.603, 4.13], [10.669, 4.563, 5.161], [7.361, 5.639, 3.11], [3.19, 8.985, 0.927], [2.22, 2.507, 4.763], [2.708, 10.407, 9.445], [2.059, 4.991, 6.274], [4.564, 5.229, 7.131], [4.153, 4.751, 0.468], [9.971, 3.729, 8.984], [9.796, 6.142, 7.394], [1.218, 5.56, 8.591], [8.052, 9.66, 10.065], [8.314, 8.735, 4.674], [1.329, 3.038, 10.603], [7.9, 0.428, 6.862], [7.597, 7.723, 1.543], [6.836, 5.293, 8.127], [4.647, 7.822, 7.522], [0.175, 2.492, 2.035], [10.718, 0.227, 9.719], [9.973, 1.239, 4.761], [0.598, 5.182, 2.934], [1.369, 8.105, 8.749], [1.06, 8.321, 2.698], [5.607, 8.734, 0.137], [7.384, 1.013, 3.78], [8.009, 4.077, 10.397], [8.54, 6.71, 10.053], [6.182, 0.569, 0.935], [4.143, 1.844, 7.405], [7.885, 1.607, 9.075], [6.343, 3.793, 1.46], [2.765, 3.69, 2.381], [5.443, 10.537, 8.974], [2.463, 7.953, 6.215], [0.202, 5.456, 0.006], [5.379, 0.135, 5.798], [5.098, 2.592, 3.812], [9.281, 4.931, 1.641], [6.25, 9.483, 2.923], [8.637, 3.201, 3.775], [7.744, 6.297, 5.448], [9.119, 3.269, 6.697], [9.194, 10.241, 2.34], [5.993, 6.287, 10.406], [10.704, 8.088, 0.167], [1.091, 2.486, 7.2], [7.231, 7.997, 7.536], [6.575, 2.828, 6.55], [2.31, 6.459, 1.081], [10.652, 0.083, 7.066], [9.716, 8.695, 8.107], [3.849, 4.962, 4.331], [1.355, 0.087, 1.364], [8.707, 1.969, 0.909], [5.154, 6.439, 2.277], [2.434, 10.527, 6.505], [5.461, 7.74, 5.068]], "Y": [[2.475, 1.821, 8.792], [4.343, 3.291, 5.809]], "Zr": [[7.057, 7.938, 9.56], [1.156, 9.663, 10.518], [4.386, 10.497, 10.675], [2.846, 6.444, 7.521], [2.228, 1.981, 1.484]]}}, "run_times": ["melt and quench on the learned potential PET-MAD-S 1.6 (with VASP's single points, to correct its pressure), 6 runs (98 to 101 atoms): 5,396 to 7,397 s each on 4 vCPUs (AMD EPYC).", "r²SCAN+rVV10 relaxation in VASP, 6 runs (98 to 101 atoms): 224 to 477 s each on 16 vCPUs (AMD EPYC, Intel Xeon).", "r²SCAN response to a field in VASP, 4 runs (98 to 101 atoms): 1,582 to 1,911 s each on 16 vCPUs (AMD EPYC).", "r²SCAN+rVV10 force constants in VASP, 4 runs (98 to 101 atoms): 345 to 768 s each on 16 vCPUs (AMD EPYC, Intel Xeon).", "r²SCAN+rVV10 elastic constants in VASP, 6 runs (98 to 101 atoms): 541 to 1,653 s each on 16 vCPUs (AMD EPYC, Intel Xeon).", "HSE06 levels in VASP, 4 runs (98 to 101 atoms): 178 to 426 s each on 16 vCPUs (AMD EPYC).", "r²SCAN optical spectrum in VASP, 4 runs (98 to 101 atoms): 562 to 994 s each on 16 vCPUs (AMD EPYC)."]}